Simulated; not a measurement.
{"formula": "C10H8CdCl2N2", "space_group": "C2/c", "property": "refractive index and optical absorption", "method": {"name": "r²SCAN+rVV10 by independent particles, moved to HSE06's gap, without excitons, local fields, phonons or spin–orbit coupling", "program": "dft", "known_error": "In our tests on 54 crystals with direct gaps over 1.2 eV, it missed the refractive index measured below the gap by 3% on average, while Abbe numbers were about a quarter too high, and absorption near the edge was often only half the measured."}, "notes": ["Local fields would lower the index and the absorption most for light polarised perpendicular to its chains.", "The onsets share the error of HSE06's gap. In our tests on 150 semiconductors to which it gave 1 to 4 eV, HSE06 missed the measured gap by 0.3 eV on average, and was up to about 1 eV too narrow in ionic ones.", "The remaining notes are on the crystal's structure and ground state.", "The gap in r²SCAN+rVV10 is typically 20 to 30% too narrow, by our tests."], "structure": {"cell": {"a": 16.997, "b": 9.243, "c": 7.008, "beta": 108.8}, "sites": [["N", "8f", 0.0759, 0.1992, 0.393], ["H", "8f", 0.06, 0.1622, 0.8339], ["H", "8f", 0.1754, 0.3131, 0.5744], ["H", "8f", 0.2023, 0.1497, 0.0667], ["H", "8f", 0.2355, 0.4075, 0.3079], ["Cd", "4e", 0, 0.4075, 0.25], ["C", "8f", 0.0426, 0.0701, 0.3233], ["C", "8f", 0.0868, 0.0577, 0.8868], ["C", "8f", 0.1531, 0.2054, 0.5221], ["C", "8f", 0.1674, 0.0506, 0.0187], ["C", "8f", 0.2019, 0.0832, 0.5873], ["Cl", "8f", 0.0968, 0.4194, 0.0073]], "relaxed_in": "r²SCAN+rVV10", "starting_structure": "a measured one from the Crystallography Open Database"}, "values": {"refractive_index_at_long_wavelengths": 1.86, "electronic_permittivity": 3.47, "refractive_index_at_589_nm": 1.93, "refractive_index_at_589_nm_by_polarisation": {"at 22° from c": 1.64, "along b": 1.95, "at 41° from a": 2.16}, "birefringence_at_long_wavelengths": 0.435, "birefringence_at_589_nm": 0.519, "abbe_number": 16, "onset_of_direct_absorption_at_1_per_μm_eV": 3.86, "onset_above_band_gap_eV": 0.12, "onset_of_direct_absorption_at_10_per_μm_eV": 3.94, "direct_absorption_at_589_nm_per_μm": 0, "efficiency_of_an_ideal_solar_cell_0.5_μm_thick_by_direct_absorption_percent": 0.2}, "ground_state": {"method": "r²SCAN+rVV10", "program": "dft", "energy_above_hull_meV_per_atom": 192, "magnetic_order": "none"}, "notes_on_the_results": {"notes": ["Every transition is moved up by 0.69 eV, which makes the least direct gap 3.83 eV, as in HSE06. The band gap in HSE06 is 3.74 eV, and without phonons nothing is absorbed between the two.", "The transition across r²SCAN+rVV10's least direct gap, at Γ, is forbidden or nearly so: its Kane energy 2|p|²/m is under 0.01 eV. The first transition at that point whose mean Kane energy is 1 eV or more lies 0.48 eV higher.", "The polarisations' onsets lie close together: their spread, from where one reaches 1 per μm to where all do, is 0.05 eV.", "Up to 11 eV, the mean ε₂, smoothed by 0.1 eV, has peaks of 4.5 at 4.3 eV, 2.3 at 5.4 eV, 3.6 at 6.6 eV and 2.1 at 8.5 eV."]}, "run_times": {"this_property": ["HSE06 single point with band energies (46 atoms, 12 k-points, bands at 5 k-points): 29 s on 16 vCPUs (AMD EPYC).", "r²SCAN+rVV10 single point with independent-particle optics (46 atoms, 32 k-points, 212 bands, k·p interpolation between the k-points): 40 s on 16 vCPUs (AMD EPYC).", "r²SCAN+rVV10 single point with independent-particle optics (46 atoms, 32 k-points, 1 k-point for the optics, 67 empty bands): 23 s on 16 vCPUs (AMD EPYC).", "Together these used 25 vCPU-minutes."]}}